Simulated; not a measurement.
{"formula": "KCdBr2F", "space_group": "P2_1/m", "property": "Bader charges", "method": {"name": "r²SCAN+rVV10, with Bader's analysis of the density", "program": "our DFT code", "known_error": "In our tests on over 100 crystals, our DFT code's and VASP's mean charges of an element differed by 0.01 e in the median, and by about 0.3 e at most, in perchlorates, where our DFT code's match a calculation with all the electrons."}, "notes": ["Sites are numbered by element in the order of the structure's list, and are given only where an element's atoms differ by 0.05 e or more.", "A Bader charge is not an oxidation state: in a salt it's usually smaller, and in an alloy it also counts how the atoms share the space.", "Our own script averages the atoms' charges, and gives any maximum of the density on a bond between two like atoms of a non-metal or metalloid to those atoms.", "The remaining notes are on the crystal's structure and ground state.", "The gap of a halide in r²SCAN+rVV10 is typically 25 to 35% too narrow, by our tests."], "values": {"mean_charges_e": {"K": 0.88, "Cd": 1.17, "Br": -0.61, "F": -0.82}, "charges_of_unlike_sites_e": {"Br1": -0.58, "Br2": -0.65}, "mean_basin_volumes_Å3": {"K": 20.5, "Cd": 16.5, "Br": 37.9, "F": 16.4}}, "structure": {"cell": {"a": 7.425, "b": 4.106, "c": 9.752, "beta": 113.71}, "sites": [["K", "2e", 0.24, 0.25, 0.1097], ["Cd", "2e", 0.0517, 0.25, 0.6847], ["Br", "2e", 0.2154, 0.25, 0.4756], ["Br", "2e", 0.7026, 0.25, 0.1545], ["F", "2e", 0.9284, 0.25, 0.85]], "relaxed_in": "r²SCAN+rVV10", "starting_structure": "a calculated one from the Alexandria database"}, "ground_state": {"method": "r²SCAN+rVV10", "program": "our DFT code", "energy_above_hull_meV_per_atom": 34, "magnetic_order": "none"}, "notes_on_the_results": {"notes": ["The basins leave out 5% of the cell, where the density is under 0.001 electrons per bohr³."]}, "run_times": {"this_property": ["Our DFT code, r²SCAN+rVV10 single point with Bader charges (10 atoms, 140 k-points): 24 s on 4 vCPUs (Intel Xeon)."]}}